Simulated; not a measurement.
{"formula": "ErSi2", "space_group": "I4_1/amd", "property": "optical response and colour of a metal", "method": {"name": "r²SCAN", "program": "our DFT code", "known_error": "In our tests on 21 metals, its reflectance near 633 nm missed the measured one by 4 percentage points in the median, but by 19 to 28 in copper, TiN and AuAl₂, and in an earlier test by 38 in VN."}, "notes": ["The spectrum is that of independent particles, without local fields or spin–orbit coupling. The free electrons' damping isn't calculated, but taken as 0.1 eV. The transitions between bands are smeared by 0.1 eV, and their lifetimes, which would smooth peaks and dips, are left out.", "A reflectance is a flat surface's at normal incidence, and the colour is that of its mirror reflection in daylight. They and ε are means over polarisations. The film is free-standing and has that mean ε, and the sunlight is AM1.5G. The sphere is far smaller than the wavelength, and a value for a range is a mean over photon energy.", "The 4f electrons of Er are held in the core, so every transition from or to them is missing.", "The lowest plasmon is taken as the first energy at which ε₁ rises through zero with an ε₂ under 2, or under 5 if that zero is sharp. The strongest peak of energy loss can lie far higher. Over 8 eV ε₁ often grazes zero, so the plasmon can be many eV wide, and another zero could have counted. Its energy hasn't been tested against measurement.", "The remaining notes are on the crystal's structure and ground state.", "Er is calculated as trivalent, with its 4f electrons held in the core, so their moment and levels are left out. Its PAW file is pslibrary's, regenerated with an added f projector that was set by agreement with VASP."], "structure": {"origin_choice": 2, "cell": {"a": 3.883, "c": 14.868}, "sites": [["Er", "4a", 0, 0.75, 0.125], ["Si", "8e", 0, 0.25, 0.294]], "relaxed_in": "r²SCAN", "starting_structure": "a calculated one from the Alexandria database"}, "values": {"unscreened_plasma_energy_of_free_electrons_eV": 5.31, "least_unscreened_plasma_energy_over_polarisations_eV": 4.49, "polarisation_of_plasmon_and_onset": "along c", "lowest_plasmon_eV": 16.13, "interband_onset_eV": null, "reflectance_percent": {"450 nm": 58, "550 nm": 61, "633 nm": 63, "650 nm": 64}, "permittivity_at_633_nm": {"ε1": -8.9, "ε2": 24}, "interband_ε2": {"0.5 eV": 68, "0.75 eV": 65, "1 eV": 61, "1.25 eV": 36, "1.5 eV": 31, "2 eV": 23, "3 eV": 13, "5 eV": 9.7}, "plasmonic_quality_−ε1/ε2_at_633_nm": 0.37, "colour_CIELAB": {"L*": 83, "a*": -1, "b*": 4, "C*": 4}, "sunlight_absorbed_by_an_opaque_piece_percent": 34, "daylight_through_a_10_nm_film_percent": 19, "width_of_hyperbolic_range_eV": 0.0, "absorption_of_a_small_sphere_in_water_um2_per_um3": {"400 to 700 nm": 14, "700 to 1350 nm": 4.0}, "mean_interband_ε2_from_800_to_2500_nm": 52}, "ground_state": {"method": "r²SCAN", "program": "our DFT code", "energy_above_hull_meV_per_atom": 96, "magnetic_order_without_4f_moments": "none"}, "notes_on_the_results": {"notes": ["The free electrons' plasma energy is 5.31 eV (4.5 across c and 6.7 along c). The plasmon is given for light polarised along c, where the crystal conducts best. With the transitions between bands, the lowest plasmon lies at 16.13 eV, where that polarisation's ε₁ rises through zero and ε₂, with the free electrons' part, is 0.15.", "For light polarised along c, the ε₂ of the transitions between bands is already over 1 at 0.3 eV, the lowest energy that is looked at, so no onset is given. A clear window, in which it stays under 1 just above the plasmon, is looked for only where the plasmon lies under 5 eV.", "At 633 nm, by axis, ε is −3.5 + 21i across c and −20 + 29i along c. Depending on the polarisation, it reflects 58% across c and 73% along c, a contrast of 15 points.", "The absorption of a small sphere of it in water has no strong, clear peak between 0.5 and 5 eV, but rises to 57 μm² per μm³ by 5 eV. The sphere's plasmon needs ε₁ near −3.5 and a small ε₂.", "From 3.38 eV to 3.98 eV, ε₁ is negative for one polarisation and positive for another, and that is the widest of several such stretches. But to count as hyperbolic it has to be larger in size than ε₂ in both, and no such range is 0.05 eV wide. Within that stretch it comes nearest at 3.72 eV, where ε is 2.8 + 13i across c and −9.3 + 8.9i along c."]}, "run_times": {"this_property": ["Our DFT code, r²SCAN single point with independent-particle optics (6 atoms, 512 k-points, 44 empty bands): 9.1 min on 4 vCPUs (AMD EPYC)."]}}